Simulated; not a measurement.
{"formula": "Y5Mg4Zr", "space_group": "P4/mmm", "property": "plasma frequency and Fermi velocity", "method": {"name": "r²SCAN", "program": "The DFT code and BoltzTraP2 26.3.1", "known_error": "In our tests on 28 metals, its plasma frequencies missed the measured ones by 13% in the median and were mostly too high, most of all in the magnets Fe and FeSn, at 1.7 and 2.6 times the measured."}, "notes": ["BoltzTraP2 interpolated the bands from 1872 irreducible k-points. The sums over the Fermi surface are at 300 K, without spin–orbit coupling. The plasma frequency is Drude's, unscreened. All electrons are taken to have one mean free path λ, which isn't calculated. Correlations that make electrons heavier are left out.", "These are the figures of the magnetic order that is given, and can change much with that order.", "The remaining notes are on the crystal's structure and ground state.", "r²SCAN can give a metal moments that are too large, or that the real one lacks, and can choose the wrong order."], "structure": {"cell": {"a": 3.672, "c": 20.656}, "sites": [["Y", "1a", 0, 0, 0], ["Y", "2g", 0, 0, 0.1941], ["Y", "2g", 0, 0, 0.3964], ["Mg", "2h", 0.5, 0.5, 0.0973], ["Mg", "2h", 0.5, 0.5, 0.2934], ["Zr", "1d", 0.5, 0.5, 0.5]], "relaxed_in": "r²SCAN", "starting_structure": "a calculated one from the Alexandria database"}, "values": {"plasma_frequency_eV": 2.38, "rms_fermi_velocity_1e5_m_per_s": 2.83, "resistivity_times_mean_free_path_1e-16_ohm_m2": 26.9, "lowest_plasma_frequency_eV": 2.19, "highest_plasma_frequency_eV": 2.47, "resistivity_times_mean_free_path_along_best_axis_1e-16_ohm_m2": 25.1, "resistivity_times_mean_free_path_along_worst_axis_1e-16_ohm_m2": 31.3, "spin_polarisation_of_current_percent": -11}, "ground_state": {"method": "r²SCAN", "program": "dft", "energy_above_hull_meV_per_atom": 40, "magnetic_order": "ferrimagnetic"}, "notes_on_the_results": {"notes": ["The plasma frequency is 2.47 eV in the ab plane and 2.19 along c, with a root mean square of 2.38.", "The resistivity times λ is 25.1 × 10⁻¹⁶ Ω m² in the ab plane and 31.3 along c, with a harmonic mean of 26.9.", "The mean plasma frequency is 1.59 eV for the majority spin and 1.77 eV for the minority spin, which add in squares. In these sums the two spins have 0.43 and 0.32 states per eV and atom, with root-mean-square velocities of 2.51 and 3.21 × 10⁵ m/s. With one relaxation time, the current's spin polarisation is 11%, in favour of the minority spin."]}, "run_times": {"this_property": ["r²SCAN single point with band energies, 15 runs (20 atoms, 200 k-points, spin-polarised): from 59 s (bands at 30 k-points) to 2.8 min (bands at 320 k-points) on 16 vCPUs (AMD EPYC), summing to 29 min.", "BoltzTraP2, band interpolation and Boltzmann transport, 6 runs (20 atoms): from 5 s (32 bands, 30 irreducible k-points) to 40 s (34 bands, 1,872 irreducible k-points) on 4 vCPUs (Intel Xeon), summing to 77 s.", "Together these used 7.8 vCPU-hours."]}}